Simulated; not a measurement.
{"formula": "CrFeNi", "space_group": "I4mm", "property": "magnetic ground state among collinear orders", "method": {"name": "r²SCAN", "program": "dft", "known_error": "On metals of V to Ni other than oxides and halides in our tests, it told rightly whether a magnet has a net moment or is an antiferromagnet in 82 of 96, made strong magnets' net moments 14% too large on average, and gave moments to 13 of 22 that have no magnetic order. Its competing phases and elements may have used any of our builds. Put on one zero, their energies agreed within 0.13 meV per atom in nine of ten, but about one magnetic run in fifty ended in another state."}, "notes": ["The moments are spins alone, and a site's is that within a sphere whose radius is about 0.4 of its atom's shortest bond.", "The polarisation is averaged over about 0.1 eV.", "Moments that are too large can reverse the polarisation's sign, as they do in iron.", "r²SCAN puts the magnetic metals Cr, Fe and Co too low in energy beside many of their compounds, so one that has been made can seem unstable, most of all where that element is among its competing phases.", "In our tests r²SCAN made most magnetic metals' net moments too large, a few by over half. A weak moment can be several times too large, and even a large one may not be real."], "caution": "Some of these results are doubtful; see the notes after them.", "structure": {"cell": {"a": 2.993, "c": 7.957}, "sites": [["Cr", "2a", 0, 0, 0], ["Fe", "2a", 0, 0, 0.3338], ["Ni", "2a", 0, 0, 0.6663]], "relaxed_in": "r²SCAN", "starting_structure": "a calculated one from the Alexandria database"}, "values": {"magnetic_order": "ferrimagnetic", "kind_of_order_is_decided_in_this_method": true, "net_moment_μB_per_formula_unit": 0.02, "magnetisation_T": 0.006, "site_moments_μB": {"Cr": -2.39, "Fe": 2.99, "Ni": -0.37}, "spin_polarisation_at_fermi_level_percent": 88, "list_of_orders": [{"order": "spins opposed in all of the Cr–Fe pairs at 2.49 Å and none at 2.75 Å", "energy_meV_per_magnetic_atom": -318}, {"order": "the ground state's order (spins opposed in all of the Cr–Fe pairs at 2.49 Å and all at 2.75 Å)", "energy_meV_per_magnetic_atom": -312}, {"order": "spins opposed in half of the Cr–Fe pairs at 2.49 Å and all at 2.75 Å", "energy_meV_per_magnetic_atom": -152}, {"order": "spins opposed in half of the Cr–Fe pairs at 2.49 Å and none at 2.75 Å", "energy_meV_per_magnetic_atom": -66}, {"order": "parallel spins (1.8 μB on Cr)", "energy_meV_per_magnetic_atom": 0}]}, "ground_state": {"method": "r²SCAN", "program": "dft", "energy_above_hull_meV_per_atom": 214}, "notes_on_the_results": {"notes": ["By their coarse meshes of k-points, the list's energies can be several meV off.", "The crystal's relaxation moved far from the starting structure.", "Spins are opposed in all of the Cr–Fe pairs at 2.50 Å and in all at 2.66 Å.", "This is the lowest state found from 29 collinear starts. The list's distances and energies, per Cr or Fe atom, are from rougher runs with fewer k-points, on one structure close to the final one. With the two compared states relaxed and with the full k-points, this state lies 46 meV per Cr or Fe atom below parallel spins. The order that is lowest in the list ends 7.0 meV per Cr or Fe atom above this one. The list leaves out further states, from −26 up."]}}